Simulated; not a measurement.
{"formula": "CuNiTe", "space_group": "C2/m", "property": "relaxed structure and formation energy", "method": {"name": "r²SCAN+rVV10", "program": "dft", "known_error": "On layered crystals in our tests, it missed measured formation enthalpies by 0.08 eV per atom and volumes by 1.9% on average. Its competing phases and elements may have used any of our builds. Put on one zero, their energies agreed within 0.13 meV per atom in nine of ten, but about one magnetic run in fifty ended in another state."}, "notes": ["A learned potential took the relaxation's first steps, and DFT finished it. No distortion of lower symmetry was looked for, except any that an order of spins or orbitals brings, so the crystal may be unstable against one.", "The values with spin–orbit coupling rest on a further run, with no atom moved. All the others leave it out.", "The hull is built from a list of measured and predicted phases of these elements, in the same method. Most of those were relaxed by a learned potential and then loosely by DFT, which in a few left the potential's cell as it was.", "In our tests the cohesive energies of 22 transition metals missed by 0.4 eV per atom on average, and a compound carries its elements' errors in proportion.", "The states at the Fermi level are averaged over about 0.1 eV.", "The formation energy is relative to fcc Cu, ferromagnetic fcc Ni and trigonal Te.", "Our list of phases has no other structure of this formula, so none was compared."], "structure": {"cell": {"a": 7.265, "b": 3.826, "c": 7.588, "beta": 95.03}, "sites": [["Cu", "4i", 0.1613, 0, 0.0527], ["Ni", "4i", 0.4889, 0, 0.1685], ["Te", "4i", 0.1802, 0, 0.7039]], "relaxed_in": "r²SCAN+rVV10", "before_relaxation": {"source": "a calculated one from the Alexandria database", "space_group": "C2/m", "cell": {"a": 7.376, "b": 3.889, "c": 7.671, "beta": 93.65}, "sites": [["Cu", "4i", 0.1595, 0, 0.0545], ["Ni", "4i", 0.4844, 0, 0.17], ["Te", "4i", 0.1878, 0, 0.7059]]}}, "values": {"formation_energy_eV_per_atom": -0.063, "energy_above_hull_meV_per_atom": 76, "cohesive_energy_eV_per_atom": 3.91, "band_gap_eV": 0.0, "states_at_fermi_level_per_eV_per_atom": 0.59, "unenhanced_sommerfeld_coefficient_mJ_per_K2_per_mol_of_atoms": 1.39, "density_g_per_cm3": 7.9, "volume_Å3_per_atom": 17.51, "magnetic_order": "none", "formation_energy_with_spin_orbit_eV_per_atom": -0.057, "band_gap_with_spin_orbit_eV": 0.0, "states_at_fermi_level_with_spin_orbit_per_eV_per_atom": 0.6, "dimensions_of_bonding": 2, "is_polar": false, "nearest_neighbours_Å": {"Cu–Cu": 2.41, "Cu–Ni": 2.46, "Ni–Te": 2.51}, "neighbours": {"Cu": "3 Cu (1 at 2.41 and 2 at 2.48 Å), 5 Ni (1 at 2.46, 2 at 2.49 and 2 at 2.71 Å) and 3 Te (1 at 2.66 and 2 at 2.83 Å) [1 more Te at 3.22 Å]", "Ni": "5 Cu (1 at 2.46, 2 at 2.49 and 2 at 2.71 Å), 3 Te at 2.51 Å and 1 Ni at 2.58 Å", "Te": "3 Ni at 2.51 Å and 3 Cu (1 at 2.66 and 2 at 2.83 Å)"}, "lowest_mixture_of_other_formulas": [{"formula": "NiTe", "space_group": "R3m", "share_of_atoms": 0.667, "formation_energy_eV_per_atom": -0.208, "structure_is_by_analogy": true}, {"formula": "Cu", "share_of_atoms": 0.333}], "energy_above_that_mixture_meV_per_atom": 76}, "notes_on_the_results": {"notes": ["Through its 3 Te, Cu shares edges with 2 Cu and 1 Ni, and corners with 2 Cu (Cu–Te–Cu 85°) and 7 Ni. Through its 3 Te, Ni shares an edge with 1 Cu, and corners with 7 Cu and 6 Ni (Ni–Te–Ni 99 to 110°).", "The strongest bonds, judged by their lengths, form layers, and the shortest contact between those is Te–Te at 3.85 Å.", "No lower state came from starting with parallel or opposed spins."]}, "run_times": {"relaxation_and_ground_state": ["The learned potential PET-OMat, first guess at the structure, which DFT may not use (6 atoms): 9 s on 4 vCPUs (Intel Xeon).", "r²SCAN+rVV10 single point, 4 runs (6 atoms): from 10 s (324 k-points, light settings) to 22 s (96 k-points, spin-polarised) on 4 vCPUs (Intel Xeon), summing to 67 s.", "r²SCAN+rVV10 single point, 8 runs (spin-polarised, light settings): from 4 s (6 atoms, 324 k-points) to 35 s (12 atoms, 162 k-points) on 16 vCPUs, summing to 2.3 min.", "r²SCAN+rVV10 relaxation, 2 runs (6 atoms, 8 steps): 28 s (360 k-points) and 35 s (960 k-points) on 16 vCPUs (Intel Xeon).", "r²SCAN+rVV10 single point with band energies (6 atoms, 420 k-points, bands at 574 k-points): 14 s on 16 vCPUs (Intel Xeon).", "r²SCAN+rVV10 single point with density of states (6 atoms, 192 k-points, 1,536-point k-mesh for the density of states): 9 s on 16 vCPUs (Intel Xeon).", "r²SCAN+rVV10+SOC single point with density of states (6 atoms, 192 k-points, 1,536-point k-mesh for the density of states): 44 s on 16 vCPUs (Intel Xeon).", "Together these used 76 vCPU-minutes."]}}